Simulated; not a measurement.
{"formula": "CsNb4Br11", "space_group": "Pmma", "property": "point defect", "of": {"defect": "interstitial H"}, "method": {"name": "DD-RSH-CAM supercell at one k-point, with the atoms held where r²SCAN+rVV10 left them after a search in PBEsol, and corrected for its size", "program": "VASP 6.6.1, with our DFT code for the band gap and the permittivities, and pydefect 0.10.1 for the correction"}, "notes": ["VASP then ran DD-RSH-CAM on three of the defect's structures and on the perfect cell, with the atoms held. Those are the states that were stable in r²SCAN or might become so, and the hybrid hasn't tested any other charge. The valence-band top is the perfect cell's highest level, moved by r²SCAN's step from its k-point to the true top, and the gap of 1.6 eV is DD-RSH-CAM's by our DFT code. DD-RSH-CAM's share of exact exchange falls from 100% at short range to 17% at long range, which is the inverse of the crystal's electronic permittivity, and is half way between at 0.4 Å. Where a band edge is made of d levels whose shell isn't full, DD-RSH-CAM's gap can be far too wide: by 1 to 3 eV in the monoxides from MnO to NiO (Liu et al., 2020, J. Phys.: Condens. Matter 32, 015502). In our tests it is 0.7 eV too wide in TiO₂, whose shell is empty, and in LiCoO₂, whose cobalt has no moment, it is 6.5 eV where HSE06 gives 4.2."], "caution": "Some of these results are doubtful; see the notes after them.", "structure": {"cell": {"a": 16.961, "b": 7.289, "c": 7.014}, "sites": [["Cs", "2e", 0.25, 0, 0.4954], ["Nb", "4g", 0, 0.2934, 0], ["Nb", "4j", 0.1388, 0.5, 0.8787], ["Br", "2f", 0.25, 0.5, 0.584], ["Br", "4i", 0.0849, 0, 0.1379], ["Br", "4j", 0.0873, 0.5, 0.2224], ["Br", "4k", 0.25, 0.2623, 0.0137], ["Br", "8l", 0.0778, 0.245, 0.6777]], "relaxed_in": "r²SCAN+rVV10", "starting_structure": "a measured one from the Crystallography Open Database"}, "values": {"host_band_gap_eV": 1.64, "stable_charges": null, "transition_levels": null}, "ground_state": {"method": "r²SCAN+rVV10", "program": "our DFT code", "energy_above_hull_meV_per_atom": 0, "magnetic_order": "none"}, "notes_on_the_results": {"notes": ["Those differ slightly, which adds to the error of any difference between the runs, and can by itself fail a check.", "Charges from +1 to −1 were calculated, in a supercell of 64 atoms whose images lie 10.1 Å apart. There, at one mean-value k-point, away from Γ, VASP relaxed 13 defect structures with PBEsol, and then, with r²SCAN+rVV10, the best at each charge that the defect held. A relaxation stops, often at its first step in the second functional, once it is predicted to gain under 4 meV more in the first or 8 meV in the second, and that gain is counted. One that runs out of steps may have up to 50 meV left. The size correction (after Kumagai and Oba) uses a static permittivity of 6.5 to 9.9 by axis, from our DFT code's perturbation theory with r²SCAN. That functional gives this crystal a direct gap of only 0.51 eV, so the permittivity is a rough one, from a coarse k-mesh that avoids the points of high symmetry.", "The defect seems to be neutral at every Fermi level, with no level found in the gap. No positive state was found to be stable in the gap (though the crossing (+1/0) lies only 0.05 eV inside the valence band). No negative state was found to be stable in the gap.", "Counting from the valence-band top, the study from r²SCAN+rVV10's energies, in HSE06's gap of 1.1 eV, has (+1/0) at 0.18 eV. That puts (+1/0) 0.92 eV below HSE06's conduction-band bottom.", "At a charge of 0, with one unpaired electron, it has 2 Nb at 1.78 to 1.86 Å.", "At a charge of 0, DD-RSH-CAM leaves a force of 0.9 eV/Å, net of any in the perfect cell, on an atom, so that state might gain up to some tenths of an eV by relaxing.", "At a charge of 0 the host's own atoms have taken moments in the hybrid, which the runs without spin lack. That can make it far too stable, so these levels and energies can't be trusted.", "In our runs such a defect very seldom keeps an odd electron at every Fermi level, so another stable charge and its level may well have been missed. Only its likeliest places were calculated, so a lower one may have been missed. Only the nearest neighbours are listed, so longer bonds may be left out.", "The remaining notes are on the crystal's structure and ground state.", "In r²SCAN+rVV10, a gap as narrow as this crystal's is often half the real one, or less."], "on_the_method": {"known_error": "This sort of defect wasn't checked systematically, but donors' levels deeper than 0.1 eV were 0.4 eV from measured ones on average, and anion vacancies' 0.2 eV."}}, "run_times": {"this_property": ["Our DFT code, r²SCAN DFPT permittivity and Born charges with their ground state (32 atoms, 60 k-points, further k-points of its own for the field's response): 4.7 min on 16 vCPUs (Intel Xeon).", "Our DFT code, RPA@r²SCAN dielectric matrix at one q-point with its ground state (32 atoms, 2 k-points, 3,617 empty bands, 100 eV screening cutoff): 12 min on 16 vCPUs (Intel Xeon).", "Our DFT code, DD-RSH-CAM single point (32 atoms, 12 k-points): 5.8 min on 32 vCPUs (Intel Xeon).", "Our DFT code, DD-RSH-CAM's screened stand-in single point with band energies (32 atoms, 12 k-points, bands at 2 k-points): 8.3 min on 32 vCPUs (Intel Xeon).", "Our DFT code, r²SCAN single point (32 atoms, 12 k-points): 16 s on 4 vCPUs (AMD EPYC).", "Our DFT code, r²SCAN single point (32 atoms, 60 k-points): 17 s on 16 vCPUs (AMD EPYC).", "Our DFT code, r²SCAN single point with band energies, 3 runs (32 atoms): from 9 s (24 k-points, bands at 4 k-points) to 27 s (36 k-points, bands at 39 k-points) on 16 vCPUs (AMD EPYC), summing to 58 s.", "Our DFT code, HSE06 single point with band energies (32 atoms, 12 k-points, bands at 2 k-points): 3.6 min on 32 vCPUs (AMD EPYC).", "Our DFT code, r²SCAN DFPT permittivity and Born charges with their ground state (32 atoms, 12 k-points): 12 min on 16 vCPUs (Intel Xeon).", "Our DFT code, r²SCAN DFPT Γ-point phonons with their ground state (32 atoms, 12 k-points): 86 min on 16 vCPUs (AMD EPYC).", "pydefect, finite-size charge corrections, 15 runs: 2 to 4 s each on 4 vCPUs, summing to 37 s.", "Its runs, timed or not, include those on the perfect crystal, and the semilocal search for the defect's structures."]}}